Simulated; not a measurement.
{"formula": "Ca2MoO5", "space_group": "C2", "property": "Seebeck coefficient against doping and temperature", "of": {"carriers": "holes"}, "method": {"name": "Boltzmann equation at a constant relaxation time, on r²SCAN's bands with spin–orbit coupling", "program": "The DFT code and BoltzTraP2 26.3.1", "known_error": "In our only tests with gaps over 1 eV in r²SCAN, on three oxides and TiCoSb, whose gaps reach 2.2 eV, it fell short of all 14 measured coefficients, typically by a third."}, "notes": ["BoltzTraP2 interpolated the bands from 245 k-points that symmetry leaves distinct, and misses further points near the edges by about 1 meV.", "Each mass is that of one parabolic band with as many holes and the same conductivity or Seebeck coefficient.", "The values without an axis are for grains of all orientations side by side. In so low a symmetry the axes are the conductivity's principal ones, which are found anew at each doping and temperature.", "While one sign of carrier conducts, the coefficient depends on how the relaxation time changes with energy, and not on its length. The second set of values has scattering in proportion to the density of states, which in doped crystals missed measurements by more, nearly always falling short, and sometimes had the wrong sign.", "Doping only moves the Fermi level in the static crystal's bands, which is crude at 10²¹ per cm³. Phonon drag and polarons are left out, and whether the crystal can be so doped or so heated isn't calculated.", "The remaining notes are on the crystal's structure and ground state.", "In a wide-gap oxide of Ti, V, Nb, Ta, Mo or W, the gap in r²SCAN is typically 0 to 15% below the measured edge of absorption, by our tests."], "caution": "Some of these results are doubtful; see the notes after them.", "structure": {"cell": {"a": 10.414, "b": 4.339, "c": 6.45, "beta": 124.41}, "sites": [["Ca", "4c", 0.1963, 0, 0.7431], ["Mo", "2a", 0, 0.0648, 0], ["O", "2a", 0, 0.4727, 0], ["O", "4c", 0.0454, 0.9758, 0.318], ["O", "4c", 0.2134, 0.9985, 0.1276]], "relaxed_in": "r²SCAN", "starting_structure": "a calculated one from the Alexandria database"}, "values": {"net_doping_per_cm3": [1e+18, 1e+19, 1e+20, 1e+21], "seebeck_coefficient_microvolt_per_K": {"300 K": [690, 492, 297, 126], "600 K": [773, 575, 378, 185], "900 K": [808, 610, 411, 214]}, "seebeck_coefficient_with_scattering_by_density_of_states_microvolt_per_K": {"300 K": [630, 432, 239, 81], "600 K": [725, 527, 331, 148], "900 K": [772, 574, 376, 184]}, "seebeck_coefficient_by_axis_microvolt_per_K": {"best conducting": {"300 K": [692, 494, 299, 130], "600 K": [777, 579, 381, 189], "900 K": [809, 610, 412, 214]}, "second": {"300 K": [680, 482, 287, 112], "600 K": [755, 557, 359, 166], "900 K": [789, 590, 392, 194]}, "third": {"300 K": [683, 485, 289, 109], "600 K": [764, 566, 369, 181], "900 K": [848, 650, 453, 268]}}, "conductivity_over_relaxation_time_1e18_per_ohm_m_s": {"300 K": [0.01, 0.1, 1.0, 9.6], "600 K": [0.0091, 0.091, 0.9, 8.6], "900 K": [0.0078, 0.078, 0.77, 7.3]}, "conductivity_over_relaxation_time_by_axis_1e18_per_ohm_m_s": {"best conducting": {"300 K": [0.024, 0.24, 2.4, 23], "600 K": [0.022, 0.22, 2.2, 21], "900 K": [0.019, 0.19, 1.9, 18]}, "second": {"300 K": [0.0053, 0.053, 0.52, 4.6], "600 K": [0.0042, 0.041, 0.41, 3.7], "900 K": [0.0032, 0.032, 0.32, 2.9]}, "third": {"300 K": [0.0015, 0.015, 0.15, 1.4], "600 K": [0.0012, 0.012, 0.12, 1.1], "900 K": [0.0011, 0.011, 0.11, 1.1]}}, "fermi_level_below_the_valence_band_top_eV": {"300 K": [-0.14, -0.08, -0.02, 0.07], "600 K": [-0.34, -0.22, -0.1, 0.03], "900 K": [-0.57, -0.39, -0.21, -0.01]}, "conductivity_mass_in_electron_masses": {"300 K": [2.7, 2.7, 2.7, 2.9], "600 K": [3.1, 3.1, 3.1, 3.3], "900 K": [3.6, 3.6, 3.7, 3.8]}, "seebeck_mass_in_electron_masses": {"300 K": [4.6, 4.6, 4.6, 4.8], "600 K": [4.4, 4.4, 4.4, 4.2], "900 K": [3.8, 3.8, 3.8, 3.6]}, "highest_power_factor_over_relaxation_time_1e10_W_per_m_K2_s": {"300 K": 15, "600 K": 29, "900 K": 33}, "doping_at_that_power_factor_per_cm3": {"300 K": 9e+20, "600 K": 1e+21, "900 K": 1e+21}, "seebeck_coefficient_at_that_power_factor_microvolt_per_K": {"300 K": 131, "600 K": 185, "900 K": 214}, "gap_of_these_bands_eV": 3.28}, "ground_state": {"method": "r²SCAN", "program": "dft", "energy_above_hull_meV_per_atom": 71, "magnetic_order": "none"}, "notes_on_the_results": {"notes": ["The bands have a gap of 3.28 eV, against a gap of 3.32 eV without spin–orbit coupling.", "Within 0.3 eV of their top, the valence bands have maxima at the zone-boundary point k = (1, 0, −0.5) (one valley). Here k is in the reciprocal axes of the conventional cell. Valleys with a barrier of under 15 meV between them count as one.", "The highest power factor is sought among the dopings of 10¹⁷ to 10²¹ per cm³ that give the coefficient the carriers' own sign, and leave the Fermi level within 0.5 eV of the gap. At 600 and 900 K it is still rising at one of those limits."]}, "run_times": {"this_property": ["r²SCAN+SOC single point with band energies, 2 runs (8 atoms, 72 k-points): 21 s (bands at 106 k-points) and 26 s (bands at 179 k-points) on 16 vCPUs (AMD EPYC).", "BoltzTraP2, band interpolation and Boltzmann transport (8 atoms, 16 bands, 245 irreducible k-points): 10 s on 4 vCPUs (Intel Xeon).", "BoltzTraP2, band interpolation and search for valleys (8 atoms, 16 bands, 245 irreducible k-points): 5 s on 4 vCPUs (Intel Xeon).", "Together these used 14 vCPU-minutes."]}}